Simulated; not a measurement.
{"series": "Loss of F from MF(OH)2 as a radical, in the gas", "what_changes": "the central atom, M", "about": "These values are gathered from the members' own records, and the series may have further members that aren't given here. A pair of members is compared in the methods that have both. The methods disagree on it if two put it in opposite orders, each by more than any stated margin, and it's otherwise too close to tell if one is within that margin. Signs are counted likewise. A percentage is null where the mean size is within the margin. Agreement between methods doesn't show that they're right.", "quantities": [{"quantity": "the reaction's enthalpy at 298 K, in kJ/mol", "methods_and_checks": ["Single points, in Gaussian bases, on PBE0-D3(BJ) structures, with shared vibrational and spin–orbit terms. CCSD(T) is in a triple-zeta basis, with MP2's correction to quadruple zeta. A member may never have been made. The check that follows covers only the members that are marked as within it. On 36 measured main-group bond enthalpies (nearly all to H, halogens or alkyls, and none of them to Ga or In), ωB97M-V is off by a mean of 10 kJ/mol (3.1%), and passes the marks that were set beforehand."], "members": [{"member": "BF(OH)2", "ωB97M-V": 705.2, "PBE0-D3(BJ)": 683.0, "r²SCAN-D4": 684.5, "ωB97M(2)": 698.9, "CCSD(T)": 701.6}, {"member": "AlF(OH)2", "ωB97M-V": 657.3, "PBE0-D3(BJ)": 627.9, "r²SCAN-D4": 638.6, "ωB97M(2)": 647.6, "CCSD(T)": 658.3}, {"member": "GaF(OH)2", "ωB97M-V": 515.9, "PBE0-D3(BJ)": 503.9, "r²SCAN-D4": 509.3, "ωB97M(2)": 519.4, "CCSD(T)": 525.6}, {"member": "InF(OH)2", "ωB97M-V": 448.4, "PBE0-D3(BJ)": 431.1, "r²SCAN-D4": 437.6, "ωB97M(2)": 447.5, "CCSD(T)": 447.1}], "agreement": {"margin": 4.0, "all methods": {"on_each_member's_sign": {"agree": 4, "disagree": 0}, "on_each_pair's_order": {"agree": 6, "disagree": 0}}, "PBE0-D3(BJ) against ωB97M-V": {"on_each_member's_sign": {"agree": 4, "disagree": 0}, "on_each_pair's_order": {"agree": 6, "disagree": 0}, "mean_difference": -20.2, "mean_absolute_difference_as_percent_of_the_mean_size": 3.5, "mean_absolute_difference_in_changes_between_members_as_percent_of_their_mean_size": 6.3}, "r²SCAN-D4 against ωB97M-V": {"on_each_member's_sign": {"agree": 4, "disagree": 0}, "on_each_pair's_order": {"agree": 6, "disagree": 0}, "mean_difference": -14.2, "mean_absolute_difference_as_percent_of_the_mean_size": 2.4, "mean_absolute_difference_in_changes_between_members_as_percent_of_their_mean_size": 5.5}, "ωB97M(2) against ωB97M-V": {"on_each_member's_sign": {"agree": 4, "disagree": 0}, "on_each_pair's_order": {"agree": 6, "disagree": 0}, "mean_difference": -3.35, "mean_absolute_difference_as_percent_of_the_mean_size": 0.9, "mean_absolute_difference_in_changes_between_members_as_percent_of_their_mean_size": 4.9}, "CCSD(T) against ωB97M-V": {"on_each_member's_sign": {"agree": 4, "disagree": 0}, "on_each_pair's_order": {"agree": 6, "disagree": 0}, "mean_difference": 1.45, "mean_absolute_difference_as_percent_of_the_mean_size": 0.7, "mean_absolute_difference_in_changes_between_members_as_percent_of_their_mean_size": 4.6}}}, {"quantity": "the length of the bond that breaks, in Å", "methods_and_checks": ["Relaxed in PBE0-D3(BJ), in the DFT code. On 33 measured gas-phase bond lengths, PBE0-D3(BJ) is off by a mean of 0.009 Å (0.5%), and passes the marks that were set beforehand."], "members": [{"member": "BF(OH)2", "PBE0-D3(BJ)": 1.333}, {"member": "AlF(OH)2", "PBE0-D3(BJ)": 1.642}, {"member": "GaF(OH)2", "PBE0-D3(BJ)": 1.746}, {"member": "InF(OH)2", "PBE0-D3(BJ)": 1.953}]}]}